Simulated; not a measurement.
{"material": "amorphous In₀.₇B₀.₃O₁.₀₉N₀.₂₇ on 4H-SiC", "family": "amorphous insulators on GaN and silicon carbide", "design": {"channel": "4H-SiC", "host": "In", "guest": "B", "share": 0.3, "nitrogen": 0.2}, "what": "one periodic stack of amorphous In₀.₇B₀.₃O₁.₀₉N₀.₂₇ and 4H-SiC(0001), with two interfaces", "formula": "In35B15C120H24N16O63Si120", "method": "Quenched from the melt with the learned potential PET-MAD, and partly relaxed in r²SCAN with the channel's inner planes held. The barriers use this stack's line-up, HSE06 edges for the channel, and dielectric-dependent PBE0 edges for the vibrating glass. The channel is two mirrored halves, whose backs are capped with hydrogen and face each other across a gap.", "check_against_measurements": {"summary": "Barriers for holes were compared with 18 photoemission values from three groups, mostly of simple oxides on GaN. A change of insulator within one group's values was 0.63 eV off, against 1.03 eV for predicting no change, but among the metal oxides alone it was hardly better than predicting no change. Barriers for electrons failed the same check (1.6 eV off, no better than no change), and oxynitrides, the interface's own dipole and the other properties are unchecked.", "properties": {"barrier for holes": {"bar": "missed, with an error in a change of 0.63 eV, where 0.5 was allowed and predicting no change gives 1.03", "least_change_taken_as_resolved": "0.65 eV"}}, "failed": {"barrier for electrons": "an error in a change of 1.63 eV, against a bar of 0.50 and 1.60 for predicting no change"}}, "caveats": ["By our own rule, a cell is partly crystallised if its cations' strongest Bragg peak is over half a perfect crystal's. Glassy ones have 0.15 to 0.4 of it, and some lie between.", "The hybrid's gaps of these glasses can miss those of real films by about 2 eV either way. Silica's is 9.9 eV against a measured 8.9 (Afanas'ev and Stesmans, 2000), and MgO's barriers on GaN are 2.3 eV for holes and 0.1 for electrons, against a measured 1.2 and 2.8 (Supardan and colleagues, 2019)."], "caution": "Some of these results are doubtful; see the notes after them.", "quench_ps": 13.8, "partly_crystallised": false, "strongest_bragg_peak_of_the_cations": 0.206, "barriers_ev": {"electrons": -1.855, "holes": 1.618}, "r2scan_gap_at_one_k_point_ev": 0.86, "largest_force_left_ev_angstrom": 0.251, "structure_from_learned_potential": {"lattice_angstrom": [[9.228, 5.328, 0.0], [-9.228, 5.328, 0.0], [0.0, 0.0, 46.461]], "sites_fractional": [["Si", 0.9999, 0.4988, 0.5913], ["Si", 0.1642, 0.8298, 0.5895], ["Si", 0.0033, 0.9988, 0.5892], ["Si", 0.1681, 0.3356, 0.5892], ["Si", 0.3361, 0.6702, 0.5908], ["Si", 0.3367, 0.1701, 0.5899], ["Si", 0.4998, 0.5017, 0.5902], ["Si", 0.669, 0.8376, 0.5911], ["Si", 0.4968, 0.0007, 0.5881], ["Si", 0.664, 0.3318, 0.5899], ["Si", 0.8321, 0.6695, 0.5914], ["Si", 0.8287, 0.1598, 0.5909], ["C", 0.1664, 0.6646, 0.5766], ["C", 0.3297, 0.9998, 0.5758], ["C", 0.1687, 0.1683, 0.5763], ["C", 0.334, 0.5024, 0.5762], ["C", 0.5022, 0.8354, 0.5766], ["C", 0.5009, 0.3352, 0.576], ["C", 0.6671, 0.6701, 0.5774], ["C", 0.8351, 0.9994, 0.5764], ["C", 0.6667, 0.1667, 0.5762], ["C", 0.8329, 0.5013, 0.5778], ["C", 0.9986, 0.8311, 0.576], ["C", 0.9963, 0.3302, 0.5772], ["Si", 0.1664, 0.6659, 0.5361], ["Si", 0.3322, 0.9999, 0.5355], ["Si", 0.1671, 0.167, 0.5358], ["Si", 0.3334, 0.5005, 0.5359], ["Si", 0.5005, 0.8333, 0.5359], ["Si", 0.5, 0.3336, 0.5357], ["Si", 0.667, 0.6677, 0.5363], ["Si", 0.8335, 0.9999, 0.5359], ["Si", 0.6672, 0.167, 0.5357], ["Si", 0.8335, 0.5006, 0.5365], ["Si", 0.9993, 0.8325, 0.5357], ["Si", 0.9989, 0.3326, 0.5363], ["C", 0.1667, 0.5, 0.5222], ["C", 0.3333, 0.8333, 0.5222], ["C", 0.1667, 1.0, 0.5222], ["C", 0.3333, 0.3333, 0.5222], ["C", 0.5, 0.6667, 0.5222], ["C", 0.5, 0.1667, 0.5222], ["C", 0.6667, 0.5, 0.5222], ["C", 0.8333, 0.8333, 0.5222], ["C", 0.6667, 1.0, 0.5222], ["C", 0.8333, 0.3333, 0.5222], ["C", 0.0, 0.6667, 0.5222], ["C", 0.0, 0.1667, 0.5222], ["Si", 0.1667, 0.5, 0.4814], ["Si", 0.3333, 0.8333, 0.4814], ["Si", 0.1667, 1.0, 0.4814], ["Si", 0.3333, 0.3333, 0.4814], ["Si", 0.5, 0.6667, 0.4814], ["Si", 0.5, 0.1667, 0.4814], ["Si", 0.6667, 0.5, 0.4814], ["Si", 0.8333, 0.8333, 0.4814], ["Si", 0.6667, 1.0, 0.4814], ["Si", 0.8333, 0.3333, 0.4814], ["Si", 0.0, 0.6667, 0.4814], ["Si", 0.0, 0.1667, 0.4814], ["C", 0.1667, 0.6667, 0.4679], ["C", 0.3333, 0.0, 0.4679], ["C", 0.1667, 0.1667, 0.4679], ["C", 0.3333, 0.5, 0.4679], ["C", 0.5, 0.8333, 0.4679], ["C", 0.5, 0.3333, 0.4679], ["C", 0.6667, 0.6667, 0.4679], ["C", 0.8333, 0.0, 0.4679], ["C", 0.6667, 0.1667, 0.4679], ["C", 0.8333, 0.5, 0.4679], ["C", 0.0, 0.8333, 0.4679], ["C", 0.0, 0.3333, 0.4679], ["Si", 0.1667, 0.6667, 0.4272], ["Si", 0.3333, 0.0, 0.4272], ["Si", 0.1667, 0.1667, 0.4272], ["Si", 0.3333, 0.5, 0.4272], ["Si", 0.5, 0.8333, 0.4272], ["Si", 0.5, 0.3333, 0.4272], ["Si", 0.6667, 0.6667, 0.4272], ["Si", 0.8333, 0.0, 0.4272], ["Si", 0.6667, 0.1667, 0.4272], ["Si", 0.8333, 0.5, 0.4272], ["Si", 0.0, 0.8333, 0.4272], ["Si", 0.0, 0.3333, 0.4272], ["C", 1.0, 0.5, 0.4138], ["C", 0.1667, 0.8333, 0.4138], ["C", 0.0, 0.0, 0.4138], ["C", 0.1667, 0.3333, 0.4138], ["C", 0.3333, 0.6667, 0.4138], ["C", 0.3333, 0.1667, 0.4138], ["C", 0.5, 0.5, 0.4138], ["C", 0.6667, 0.8333, 0.4138], ["C", 0.5, 1.0, 0.4138], ["C", 0.6667, 0.3333, 0.4138], ["C", 0.8333, 0.6667, 0.4138], ["C", 0.8333, 0.1667, 0.4138], ["Si", 1.0, 0.5, 0.3731], ["Si", 0.1667, 0.8333, 0.3731], ["Si", 0.0, 0.0, 0.3731], ["Si", 0.1667, 0.3333, 0.3731], ["Si", 0.3333, 0.6667, 0.3731], ["Si", 0.3333, 0.1667, 0.3731], ["Si", 0.5, 0.5, 0.3731], ["Si", 0.6667, 0.8333, 0.3731], ["Si", 0.5, 1.0, 0.3731], ["Si", 0.6667, 0.3333, 0.3731], ["Si", 0.8333, 0.6667, 0.3731], ["Si", 0.8333, 0.1667, 0.3731], ["C", 0.1667, 0.6667, 0.3595], ["C", 0.3333, 0.0, 0.3595], ["C", 0.1667, 0.1667, 0.3595], ["C", 0.3333, 0.5, 0.3595], ["C", 0.5, 0.8333, 0.3595], ["C", 0.5, 0.3333, 0.3595], ["C", 0.6667, 0.6667, 0.3595], ["C", 0.8333, 0.0, 0.3595], ["C", 0.6667, 0.1667, 0.3595], ["C", 0.8333, 0.5, 0.3595], ["C", 0.0, 0.8333, 0.3595], ["C", 0.0, 0.3333, 0.3595], ["H", 0.1667, 0.6667, 0.3365], ["H", 0.3333, 0.0, 0.3365], ["H", 0.1667, 0.1667, 0.3365], ["H", 0.3333, 0.5, 0.3365], ["H", 0.5, 0.8333, 0.3365], ["H", 0.5, 0.3333, 0.3365], ["H", 0.6667, 0.6667, 0.3365], ["H", 0.8333, 0.0, 0.3365], ["H", 0.6667, 0.1667, 0.3365], ["H", 0.8333, 0.5, 0.3365], ["H", 0.0, 0.8333, 0.3365], ["H", 0.0, 0.3333, 0.3365], ["Si", 0.9928, 0.4973, 0.9987], ["Si", 0.163, 0.8302, 0.9969], ["Si", 0.9972, 0.9998, 0.9991], ["Si", 0.1657, 0.3367, 0.0002], ["Si", 0.3346, 0.6698, 0.998], ["Si", 0.3312, 0.1654, 0.0001], ["Si", 0.4989, 0.5033, 0.9994], ["Si", 0.6679, 0.8424, 0.0017], ["Si", 0.4946, 0.0071, 0.9994], ["Si", 0.6688, 0.3392, 0.0011], ["Si", 0.8322, 0.6616, 0.0016], ["Si", 0.8306, 0.165, 0.0017], ["C", 0.1653, 0.6656, 0.0116], ["C", 0.3269, 0.9969, 0.0134], ["C", 0.1647, 0.1676, 0.0128], ["C", 0.3333, 0.5039, 0.0134], ["C", 0.4983, 0.8388, 0.0127], ["C", 0.499, 0.336, 0.0135], ["C", 0.6667, 0.6712, 0.0127], ["C", 0.8343, 0.002, 0.015], ["C", 0.6642, 0.1684, 0.0135], ["C", 0.8332, 0.5004, 0.0158], ["C", 0.9992, 0.8329, 0.0125], ["C", 0.9975, 0.3332, 0.0133], ["Si", 0.1665, 0.6666, 0.053], ["Si", 0.3317, 0.9987, 0.0539], ["Si", 0.1664, 0.1667, 0.0537], ["Si", 0.3333, 0.5008, 0.0538], ["Si", 0.499, 0.8344, 0.0538], ["Si", 0.4997, 0.334, 0.054], ["Si", 0.6665, 0.6672, 0.054], ["Si", 0.8339, 0.0003, 0.0549], ["Si", 0.6659, 0.1668, 0.0542], ["Si", 0.8338, 0.5001, 0.055], ["Si", 0.0007, 0.8334, 0.0536], ["Si", 0.9998, 0.3337, 0.054], ["C", 0.1667, 0.5, 0.0676], ["C", 0.3333, 0.8333, 0.0676], ["C", 0.1667, 1.0, 0.0676], ["C", 0.3333, 0.3333, 0.0676], ["C", 0.5, 0.6667, 0.0676], ["C", 0.5, 0.1667, 0.0676], ["C", 0.6667, 0.5, 0.0676], ["C", 0.8333, 0.8333, 0.0676], ["C", 0.6667, 1.0, 0.0676], ["C", 0.8333, 0.3333, 0.0676], ["C", 0.0, 0.6667, 0.0676], ["C", 0.0, 0.1667, 0.0676], ["Si", 0.1667, 0.5, 0.1084], ["Si", 0.3333, 0.8333, 0.1084], ["Si", 0.1667, 1.0, 0.1084], ["Si", 0.3333, 0.3333, 0.1084], ["Si", 0.5, 0.6667, 0.1084], ["Si", 0.5, 0.1667, 0.1084], ["Si", 0.6667, 0.5, 0.1084], ["Si", 0.8333, 0.8333, 0.1084], ["Si", 0.6667, 1.0, 0.1084], ["Si", 0.8333, 0.3333, 0.1084], ["Si", 0.0, 0.6667, 0.1084], ["Si", 0.0, 0.1667, 0.1084], ["C", 0.1667, 0.6667, 0.122], ["C", 0.3333, 0.0, 0.122], ["C", 0.1667, 0.1667, 0.122], ["C", 0.3333, 0.5, 0.122], ["C", 0.5, 0.8333, 0.122], ["C", 0.5, 0.3333, 0.122], ["C", 0.6667, 0.6667, 0.122], ["C", 0.8333, 0.0, 0.122], ["C", 0.6667, 0.1667, 0.122], ["C", 0.8333, 0.5, 0.122], ["C", 0.0, 0.8333, 0.122], ["C", 0.0, 0.3333, 0.122], ["Si", 0.1667, 0.6667, 0.1626], ["Si", 0.3333, 0.0, 0.1626], ["Si", 0.1667, 0.1667, 0.1626], ["Si", 0.3333, 0.5, 0.1626], ["Si", 0.5, 0.8333, 0.1626], ["Si", 0.5, 0.3333, 0.1626], ["Si", 0.6667, 0.6667, 0.1626], ["Si", 0.8333, 0.0, 0.1626], ["Si", 0.6667, 0.1667, 0.1626], ["Si", 0.8333, 0.5, 0.1626], ["Si", 0.0, 0.8333, 0.1626], ["Si", 0.0, 0.3333, 0.1626], ["C", 1.0, 0.5, 0.176], ["C", 0.1667, 0.8333, 0.176], ["C", 0.0, 0.0, 0.176], ["C", 0.1667, 0.3333, 0.176], ["C", 0.3333, 0.6667, 0.176], ["C", 0.3333, 0.1667, 0.176], ["C", 0.5, 0.5, 0.176], ["C", 0.6667, 0.8333, 0.176], ["C", 0.5, 1.0, 0.176], ["C", 0.6667, 0.3333, 0.176], ["C", 0.8333, 0.6667, 0.176], ["C", 0.8333, 0.1667, 0.176], ["Si", 1.0, 0.5, 0.2168], ["Si", 0.1667, 0.8333, 0.2168], ["Si", 0.0, 0.0, 0.2168], ["Si", 0.1667, 0.3333, 0.2168], ["Si", 0.3333, 0.6667, 0.2168], ["Si", 0.3333, 0.1667, 0.2168], ["Si", 0.5, 0.5, 0.2168], ["Si", 0.6667, 0.8333, 0.2168], ["Si", 0.5, 1.0, 0.2168], ["Si", 0.6667, 0.3333, 0.2168], ["Si", 0.8333, 0.6667, 0.2168], ["Si", 0.8333, 0.1667, 0.2168], ["C", 0.1667, 0.6667, 0.2303], ["C", 0.3333, 0.0, 0.2303], ["C", 0.1667, 0.1667, 0.2303], ["C", 0.3333, 0.5, 0.2303], ["C", 0.5, 0.8333, 0.2303], ["C", 0.5, 0.3333, 0.2303], ["C", 0.6667, 0.6667, 0.2303], ["C", 0.8333, 0.0, 0.2303], ["C", 0.6667, 0.1667, 0.2303], ["C", 0.8333, 0.5, 0.2303], ["C", 0.0, 0.8333, 0.2303], ["C", 0.0, 0.3333, 0.2303], ["H", 0.1667, 0.6667, 0.2534], ["H", 0.3333, 0.0, 0.2534], ["H", 0.1667, 0.1667, 0.2534], ["H", 0.3333, 0.5, 0.2534], ["H", 0.5, 0.8333, 0.2534], ["H", 0.5, 0.3333, 0.2534], ["H", 0.6667, 0.6667, 0.2534], ["H", 0.8333, 0.0, 0.2534], ["H", 0.6667, 0.1667, 0.2534], ["H", 0.8333, 0.5, 0.2534], ["H", 0.0, 0.8333, 0.2534], ["H", 0.0, 0.3333, 0.2534], ["N", 0.8482, 0.3524, 0.8238], ["In", 0.2552, 0.2954, 0.7057], ["In", 0.1916, 0.5182, 0.6502], ["O", 0.3448, 0.6809, 0.6255], ["In", 0.0944, 0.2265, 0.766], ["B", 0.9916, 0.9249, 0.7909], ["O", 0.1677, 0.153, 0.6719], ["N", 0.4617, 0.2922, 0.6967], ["O", 0.3656, 0.9442, 0.6669], ["B", 0.7409, 0.0085, 0.9515], ["In", 0.7174, 0.4531, 0.8333], ["O", 0.9982, 0.3577, 0.77], ["O", 0.6728, 0.8724, 0.9657], ["O", 0.4836, 0.0053, 0.6225], ["N", 0.4888, 0.1779, 0.9212], ["N", 0.3208, 0.0979, 0.8381], ["O", 0.2909, 0.0385, 0.7121], ["In", 0.05, 0.9235, 0.7205], ["O", 0.4975, 0.5127, 0.9645], ["In", 0.9294, 0.8098, 0.9388], ["B", 0.1101, 0.8854, 0.8895], ["O", 0.9354, 0.8636, 0.7651], ["In", 0.4322, 0.1115, 0.8786], ["B", 0.4547, 0.6081, 0.6845], ["O", 0.1532, 0.8229, 0.961], ["O", 0.4146, 0.9097, 0.7436], ["N", 1.0, 0.4918, 0.6286], ["In", 0.264, 0.8828, 0.8268], ["In", 0.6441, 0.5155, 0.8962], ["O", 0.4864, 0.8376, 0.9127], ["In", 0.1348, 0.145, 0.8391], ["O", 0.0244, 0.0619, 0.7983], ["O", 0.3, 0.2897, 0.7849], ["N", 0.1265, 0.3448, 0.8437], ["B", 0.607, 0.9642, 0.9036], ["N", 0.8418, 0.4714, 0.7417], ["In", 0.0575, 0.4109, 0.9339], ["O", 0.8152, 0.1372, 0.9664], ["O", 0.4867, 0.0323, 0.9639], ["O", 0.8303, 0.631, 0.9665], ["In", 0.5161, 0.368, 0.6519], ["O", 0.0146, 0.9969, 0.6243], ["In", 0.8187, 0.3173, 0.6514], ["In", 0.7896, 0.7701, 0.6638], ["B", 0.4266, 0.1474, 0.7078], ["N", 0.9524, 0.3061, 0.6864], ["O", 0.4426, 0.6264, 0.8593], ["B", 0.5594, 0.0489, 0.7419], ["O", 0.4505, 0.7192, 0.7002], ["O", 0.328, 0.4842, 0.6775], ["N", 0.6645, 0.6095, 0.8501], ["O", 0.6283, 0.3354, 0.8727], ["O", 0.6003, 0.9736, 0.662], ["O", 0.5491, 0.1384, 0.7167], ["O", 0.594, 0.6211, 0.7529], ["In", 0.7093, 0.2596, 0.9116], ["In", 0.2002, 0.0014, 0.6507], ["O", 0.9092, 0.2946, 0.898], ["In", 0.2768, 0.7802, 0.9293], ["O", 0.2996, 0.6068, 0.795], ["O", 0.1354, 0.6207, 0.6871], ["O", 0.6528, 0.3198, 0.6252], ["B", 0.415, 0.7099, 0.8119], ["B", 0.2832, 0.8944, 0.7553], ["O", 0.1678, 0.3446, 0.9652], ["N", 0.738, 0.018, 0.9212], ["O", 0.1521, 0.2831, 0.9112], ["B", 0.9882, 0.7069, 0.8091], ["In", 0.9919, 0.6517, 0.6538], ["O", 0.4231, 0.8295, 0.8226], ["In", 0.8225, 0.8153, 0.8674], ["In", 0.0359, 0.46, 0.723], ["O", 0.8012, 0.485, 0.9231], ["In", 0.9558, 0.0962, 0.9056], ["N", 0.742, 0.7359, 0.9118], ["B", 0.4818, 0.9685, 0.65], ["B", 0.5436, 0.6315, 0.8415], ["O", 0.8338, 0.6768, 0.6272], ["In", 0.6345, 0.7919, 0.726], ["In", 0.3254, 0.3136, 0.9395], ["O", 0.2447, 0.8925, 0.8925], ["O", 0.8162, 0.7787, 0.7144], ["In", 0.8813, 0.2206, 0.8534], ["O", 0.0926, 0.6771, 0.8181], ["O", 0.2808, 0.9635, 0.7798], ["O", 0.3492, 0.1783, 0.6253], ["O", 0.6906, 0.363, 0.9665], ["N", 0.8129, 0.1342, 0.6286], ["O", 0.8609, 0.6064, 0.7982], ["O", 0.6834, 0.857, 0.627], ["In", 0.8624, 0.1103, 0.7084], ["O", 0.6048, 0.0487, 0.8813], ["O", 0.6699, 0.0035, 0.7336], ["In", 0.8013, 0.6408, 0.7562], ["O", 0.7732, 0.4759, 0.672], ["O", 0.5307, 0.6762, 0.8128], ["O", 0.2025, 0.581, 0.9086], ["O", 0.076, 0.9643, 0.9091], ["O", 0.0167, 0.8034, 0.8688], ["O", 0.1612, 0.7996, 0.7399], ["In", 0.2617, 0.467, 0.8797], ["In", 0.4187, 0.1803, 0.794], ["N", 0.9594, 0.485, 0.9627], ["O", 0.8171, 0.9788, 0.6693], ["In", 0.3071, 0.8137, 0.703], ["O", 0.0216, 0.8343, 0.6767], ["O", 0.2407, 0.4329, 0.7383], ["N", 0.3442, 0.161, 0.9639], ["O", 0.0223, 0.8507, 0.8118], ["O", 0.5891, 0.1283, 0.7677], ["O", 0.6064, 0.372, 0.794], ["In", 0.6796, 0.3906, 0.7113], ["B", 0.8215, 0.4845, 0.9535], ["O", 0.1553, 0.8229, 0.6246], ["In", 0.7761, 0.3216, 0.779], ["In", 0.0824, 0.4686, 0.8127], ["In", 0.4008, 0.5054, 0.7736], ["O", 0.3511, 0.6837, 0.9627], ["O", 0.9783, 0.9888, 0.9644], ["In", 0.0133, 0.1659, 0.6485], ["In", 0.5375, 0.6867, 0.9337], ["B", 0.7202, 0.9856, 0.6452], ["O", 0.5839, 0.6153, 0.6799], ["B", 0.4399, 0.1233, 0.9495], ["N", 0.0514, 0.1212, 0.7268], ["N", 0.9225, 0.0424, 0.8609], ["O", 0.1708, 0.3407, 0.6244], ["O", 0.4345, 0.4794, 0.9089], ["O", 0.5038, 0.5064, 0.6247]]}, "structure_after_r2scan": {"lattice_angstrom": [[9.228, 5.328, 0.0], [-9.228, 5.328, 0.0], [0.0, 0.0, 46.461]], "sites_fractional": [["Si", 0.0014, 0.4967, 0.5908], ["Si", 0.1652, 0.8298, 0.5883], ["Si", 0.0021, 0.9976, 0.5892], ["Si", 0.1675, 0.333, 0.5888], ["Si", 0.3358, 0.6691, 0.5905], ["Si", 0.3343, 0.1663, 0.5881], ["Si", 0.4982, 0.5004, 0.5897], ["Si", 0.6683, 0.8357, 0.5907], ["Si", 0.4962, 0.9999, 0.5883], ["Si", 0.6634, 0.3325, 0.5906], ["Si", 0.8322, 0.6666, 0.5905], ["Si", 0.8281, 0.1579, 0.5907], ["C", 0.1666, 0.664, 0.5763], ["C", 0.3304, 0.9981, 0.5751], ["C", 0.167, 0.166, 0.5759], ["C", 0.3328, 0.501, 0.5761], ["C", 0.5021, 0.8351, 0.5767], ["C", 0.5003, 0.3342, 0.576], ["C", 0.6665, 0.6683, 0.5773], ["C", 0.8343, 0.9976, 0.5763], ["C", 0.6658, 0.1667, 0.5768], ["C", 0.833, 0.4991, 0.5777], ["C", 0.9985, 0.8306, 0.5759], ["C", 0.9963, 0.3279, 0.577], ["Si", 0.1665, 0.6657, 0.5358], ["Si", 0.3325, 0.9995, 0.535], ["Si", 0.1665, 0.1665, 0.5354], ["Si", 0.3331, 0.5003, 0.5357], ["Si", 0.5005, 0.8334, 0.5358], ["Si", 0.5003, 0.3336, 0.5355], ["Si", 0.6668, 0.6674, 0.5361], ["Si", 0.8334, 0.9996, 0.5357], ["Si", 0.667, 0.1671, 0.5359], ["Si", 0.8334, 0.4999, 0.5363], ["Si", 0.9993, 0.8326, 0.5355], ["Si", 0.9988, 0.3321, 0.536], ["C", 0.1667, 0.5, 0.5222], ["C", 0.3333, 0.8333, 0.5222], ["C", 0.1667, 1.0, 0.5222], ["C", 0.3333, 0.3333, 0.5222], ["C", 0.5, 0.6667, 0.5222], ["C", 0.5, 0.1667, 0.5222], ["C", 0.6667, 0.5, 0.5222], ["C", 0.8333, 0.8333, 0.5222], ["C", 0.6667, 1.0, 0.5222], ["C", 0.8333, 0.3333, 0.5222], ["C", 0.0, 0.6667, 0.5222], ["C", 0.0, 0.1667, 0.5222], ["Si", 0.1667, 0.5, 0.4814], ["Si", 0.3333, 0.8333, 0.4814], ["Si", 0.1667, 1.0, 0.4814], ["Si", 0.3333, 0.3333, 0.4814], ["Si", 0.5, 0.6667, 0.4814], ["Si", 0.5, 0.1667, 0.4814], ["Si", 0.6667, 0.5, 0.4814], ["Si", 0.8333, 0.8333, 0.4814], ["Si", 0.6667, 1.0, 0.4814], ["Si", 0.8333, 0.3333, 0.4814], ["Si", 0.0, 0.6667, 0.4814], ["Si", 0.0, 0.1667, 0.4814], ["C", 0.1667, 0.6667, 0.4679], ["C", 0.3333, 0.0, 0.4679], ["C", 0.1667, 0.1667, 0.4679], ["C", 0.3333, 0.5, 0.4679], ["C", 0.5, 0.8333, 0.4679], ["C", 0.5, 0.3333, 0.4679], ["C", 0.6667, 0.6667, 0.4679], ["C", 0.8333, 0.0, 0.4679], ["C", 0.6667, 0.1667, 0.4679], ["C", 0.8333, 0.5, 0.4679], ["C", 0.0, 0.8333, 0.4679], ["C", 0.0, 0.3333, 0.4679], ["Si", 0.1667, 0.6667, 0.4272], ["Si", 0.3333, 0.0, 0.4272], ["Si", 0.1667, 0.1667, 0.4272], ["Si", 0.3333, 0.5, 0.4272], ["Si", 0.5, 0.8333, 0.4272], ["Si", 0.5, 0.3333, 0.4272], ["Si", 0.6667, 0.6667, 0.4272], ["Si", 0.8333, 0.0, 0.4272], ["Si", 0.6667, 0.1667, 0.4272], ["Si", 0.8333, 0.5, 0.4272], ["Si", 0.0, 0.8333, 0.4272], ["Si", 0.0, 0.3333, 0.4272], ["C", 1.0, 0.5, 0.4138], ["C", 0.1667, 0.8333, 0.4138], ["C", 0.0, 0.0, 0.4138], ["C", 0.1667, 0.3333, 0.4138], ["C", 0.3333, 0.6667, 0.4138], ["C", 0.3333, 0.1667, 0.4138], ["C", 0.5, 0.5, 0.4138], ["C", 0.6667, 0.8333, 0.4138], ["C", 0.5, 1.0, 0.4138], ["C", 0.6667, 0.3333, 0.4138], ["C", 0.8333, 0.6667, 0.4138], ["C", 0.8333, 0.1667, 0.4138], ["Si", 1.0, 0.5, 0.3731], ["Si", 0.1667, 0.8333, 0.3731], ["Si", 0.0, 0.0, 0.3731], ["Si", 0.1667, 0.3333, 0.3731], ["Si", 0.3333, 0.6667, 0.3731], ["Si", 0.3333, 0.1667, 0.3731], ["Si", 0.5, 0.5, 0.3731], ["Si", 0.6667, 0.8333, 0.3731], ["Si", 0.5, 1.0, 0.3731], ["Si", 0.6667, 0.3333, 0.3731], ["Si", 0.8333, 0.6667, 0.3731], ["Si", 0.8333, 0.1667, 0.3731], ["C", 0.1667, 0.6667, 0.3595], ["C", 0.3333, 0.0, 0.3595], ["C", 0.1667, 0.1667, 0.3595], ["C", 0.3333, 0.5, 0.3595], ["C", 0.5, 0.8333, 0.3595], ["C", 0.5, 0.3333, 0.3595], ["C", 0.6667, 0.6667, 0.3595], ["C", 0.8333, 0.0, 0.3595], ["C", 0.6667, 0.1667, 0.3595], ["C", 0.8333, 0.5, 0.3595], ["C", 0.0, 0.8333, 0.3595], ["C", 0.0, 0.3333, 0.3595], ["H", 0.1667, 0.6667, 0.3365], ["H", 0.3333, 0.0, 0.3365], ["H", 0.1667, 0.1667, 0.3365], ["H", 0.3333, 0.5, 0.3365], ["H", 0.5, 0.8333, 0.3365], ["H", 0.5, 0.3333, 0.3365], ["H", 0.6667, 0.6667, 0.3365], ["H", 0.8333, 0.0, 0.3365], ["H", 0.6667, 0.1667, 0.3365], ["H", 0.8333, 0.5, 0.3365], ["H", 0.0, 0.8333, 0.3365], ["H", 0.0, 0.3333, 0.3365], ["Si", 0.9963, 0.4963, 0.9995], ["Si", 0.1651, 0.8289, 0.9976], ["Si", 0.999, 0.9995, 0.9989], ["Si", 0.1673, 0.3346, 0.0003], ["Si", 0.3355, 0.6673, 0.9988], ["Si", 0.3346, 0.1638, 0.0], ["Si", 0.5006, 0.5028, 1.0], ["Si", 0.6691, 0.8393, 0.0019], ["Si", 0.4956, 0.0027, 0.9999], ["Si", 0.6703, 0.3373, 0.0012], ["Si", 0.8327, 0.6589, 0.0016], ["Si", 0.831, 0.1631, 0.0018], ["C", 0.167, 0.6649, 0.0121], ["C", 0.3288, 0.9954, 0.0136], ["C", 0.167, 0.166, 0.0125], ["C", 0.3341, 0.5016, 0.0136], ["C", 0.5, 0.8363, 0.0129], ["C", 0.5007, 0.3349, 0.0134], ["C", 0.6685, 0.6695, 0.0129], ["C", 0.8357, 0.0005, 0.0149], ["C", 0.6647, 0.1664, 0.0135], ["C", 0.8345, 0.4986, 0.0159], ["C", 0.9999, 0.8317, 0.0121], ["C", 0.9989, 0.3311, 0.0134], ["Si", 0.1668, 0.6665, 0.0533], ["Si", 0.3319, 0.9985, 0.054], ["Si", 0.1667, 0.1664, 0.0536], ["Si", 0.3333, 0.5003, 0.054], ["Si", 0.4994, 0.834, 0.054], ["Si", 0.4999, 0.3338, 0.054], ["Si", 0.6669, 0.6671, 0.0542], ["Si", 0.8342, 0.0001, 0.0548], ["Si", 0.6659, 0.1665, 0.0542], ["Si", 0.8338, 0.4997, 0.0551], ["Si", 0.0007, 0.8332, 0.0536], ["Si", 0.9999, 0.3331, 0.0541], ["C", 0.1667, 0.5, 0.0676], ["C", 0.3333, 0.8333, 0.0676], ["C", 0.1667, 1.0, 0.0676], ["C", 0.3333, 0.3333, 0.0676], ["C", 0.5, 0.6667, 0.0676], ["C", 0.5, 0.1667, 0.0676], ["C", 0.6667, 0.5, 0.0676], ["C", 0.8333, 0.8333, 0.0676], ["C", 0.6667, 1.0, 0.0676], ["C", 0.8333, 0.3333, 0.0676], ["C", 0.0, 0.6667, 0.0676], ["C", 0.0, 0.1667, 0.0676], ["Si", 0.1667, 0.5, 0.1084], ["Si", 0.3333, 0.8333, 0.1084], ["Si", 0.1667, 1.0, 0.1084], ["Si", 0.3333, 0.3333, 0.1084], ["Si", 0.5, 0.6667, 0.1084], ["Si", 0.5, 0.1667, 0.1084], ["Si", 0.6667, 0.5, 0.1084], ["Si", 0.8333, 0.8333, 0.1084], ["Si", 0.6667, 1.0, 0.1084], ["Si", 0.8333, 0.3333, 0.1084], ["Si", 0.0, 0.6667, 0.1084], ["Si", 0.0, 0.1667, 0.1084], ["C", 0.1667, 0.6667, 0.122], ["C", 0.3333, 0.0, 0.122], ["C", 0.1667, 0.1667, 0.122], ["C", 0.3333, 0.5, 0.122], ["C", 0.5, 0.8333, 0.122], ["C", 0.5, 0.3333, 0.122], ["C", 0.6667, 0.6667, 0.122], ["C", 0.8333, 0.0, 0.122], ["C", 0.6667, 0.1667, 0.122], ["C", 0.8333, 0.5, 0.122], ["C", 0.0, 0.8333, 0.122], ["C", 0.0, 0.3333, 0.122], ["Si", 0.1667, 0.6667, 0.1626], ["Si", 0.3333, 0.0, 0.1626], ["Si", 0.1667, 0.1667, 0.1626], ["Si", 0.3333, 0.5, 0.1626], ["Si", 0.5, 0.8333, 0.1626], ["Si", 0.5, 0.3333, 0.1626], ["Si", 0.6667, 0.6667, 0.1626], ["Si", 0.8333, 0.0, 0.1626], ["Si", 0.6667, 0.1667, 0.1626], ["Si", 0.8333, 0.5, 0.1626], ["Si", 0.0, 0.8333, 0.1626], ["Si", 0.0, 0.3333, 0.1626], ["C", 1.0, 0.5, 0.176], ["C", 0.1667, 0.8333, 0.176], ["C", 0.0, 0.0, 0.176], ["C", 0.1667, 0.3333, 0.176], ["C", 0.3333, 0.6667, 0.176], ["C", 0.3333, 0.1667, 0.176], ["C", 0.5, 0.5, 0.176], ["C", 0.6667, 0.8333, 0.176], ["C", 0.5, 1.0, 0.176], ["C", 0.6667, 0.3333, 0.176], ["C", 0.8333, 0.6667, 0.176], ["C", 0.8333, 0.1667, 0.176], ["Si", 1.0, 0.5, 0.2168], ["Si", 0.1667, 0.8333, 0.2168], ["Si", 0.0, 0.0, 0.2168], ["Si", 0.1667, 0.3333, 0.2168], ["Si", 0.3333, 0.6667, 0.2168], ["Si", 0.3333, 0.1667, 0.2168], ["Si", 0.5, 0.5, 0.2168], ["Si", 0.6667, 0.8333, 0.2168], ["Si", 0.5, 1.0, 0.2168], ["Si", 0.6667, 0.3333, 0.2168], ["Si", 0.8333, 0.6667, 0.2168], ["Si", 0.8333, 0.1667, 0.2168], ["C", 0.1667, 0.6667, 0.2303], ["C", 0.3333, 0.0, 0.2303], ["C", 0.1667, 0.1667, 0.2303], ["C", 0.3333, 0.5, 0.2303], ["C", 0.5, 0.8333, 0.2303], ["C", 0.5, 0.3333, 0.2303], ["C", 0.6667, 0.6667, 0.2303], ["C", 0.8333, 0.0, 0.2303], ["C", 0.6667, 0.1667, 0.2303], ["C", 0.8333, 0.5, 0.2303], ["C", 0.0, 0.8333, 0.2303], ["C", 0.0, 0.3333, 0.2303], ["H", 0.1667, 0.6667, 0.2534], ["H", 0.3333, 0.0, 0.2534], ["H", 0.1667, 0.1667, 0.2534], ["H", 0.3333, 0.5, 0.2534], ["H", 0.5, 0.8333, 0.2534], ["H", 0.5, 0.3333, 0.2534], ["H", 0.6667, 0.6667, 0.2534], ["H", 0.8333, 0.0, 0.2534], ["H", 0.6667, 0.1667, 0.2534], ["H", 0.8333, 0.5, 0.2534], ["H", 0.0, 0.8333, 0.2534], ["H", 0.0, 0.3333, 0.2534], ["N", 0.8475, 0.3313, 0.8227], ["In", 0.2726, 0.2634, 0.7091], ["In", 0.2019, 0.5113, 0.6498], ["O", 0.3458, 0.6801, 0.6253], ["In", 0.1088, 0.2102, 0.7672], ["B", 0.9973, 0.9096, 0.7923], ["O", 0.1924, 0.1692, 0.6698], ["N", 0.4944, 0.3, 0.6934], ["O", 0.3653, 0.9451, 0.6682], ["B", 0.7531, 0.003, 0.9518], ["In", 0.7236, 0.4369, 0.8332], ["O", 0.0044, 0.3337, 0.7707], ["O", 0.6789, 0.8666, 0.9657], ["O", 0.4809, 0.0059, 0.6228], ["N", 0.5038, 0.1682, 0.9217], ["N", 0.3337, 0.0731, 0.8405], ["O", 0.3251, 0.0884, 0.7192], ["In", 0.0361, 0.9005, 0.7213], ["O", 0.5027, 0.5141, 0.9649], ["In", 0.9562, 0.8108, 0.9408], ["B", 0.135, 0.8858, 0.8908], ["O", 0.9394, 0.8462, 0.7664], ["In", 0.4615, 0.1178, 0.8787], ["B", 0.4673, 0.5963, 0.6856], ["O", 0.1575, 0.8209, 0.9613], ["O", 0.4183, 0.9099, 0.7417], ["N", 0.0063, 0.4882, 0.628], ["In", 0.2585, 0.8448, 0.8428], ["In", 0.6674, 0.5137, 0.8968], ["O", 0.5074, 0.8355, 0.913], ["In", 0.1534, 0.1489, 0.8378], ["O", 0.0169, 0.041, 0.7994], ["O", 0.285, 0.2529, 0.7985], ["N", 0.1371, 0.3456, 0.8461], ["B", 0.6288, 0.9611, 0.9036], ["N", 0.8204, 0.4584, 0.7409], ["In", 0.0745, 0.4216, 0.9347], ["O", 0.8144, 0.1333, 0.9664], ["O", 0.4825, 0.0173, 0.964], ["O", 0.8324, 0.6264, 0.9664], ["In", 0.4743, 0.3432, 0.6498], ["O", 0.011, 0.9951, 0.6246], ["In", 0.818, 0.3164, 0.6498], ["In", 0.7914, 0.7747, 0.6594], ["B", 0.4645, 0.1675, 0.7098], ["N", 0.9534, 0.2951, 0.6838], ["O", 0.4827, 0.6326, 0.866], ["B", 0.5656, 0.0468, 0.7418], ["O", 0.4717, 0.7092, 0.702], ["O", 0.3393, 0.4765, 0.6787], ["N", 0.692, 0.6078, 0.8509], ["O", 0.6473, 0.3313, 0.8732], ["O", 0.5975, 0.9702, 0.6618], ["O", 0.5732, 0.1388, 0.7174], ["O", 0.602, 0.6132, 0.7581], ["In", 0.7262, 0.2502, 0.9164], ["In", 0.1962, 0.9972, 0.6505], ["O", 0.9239, 0.2933, 0.9], ["In", 0.3031, 0.7862, 0.9316], ["O", 0.3083, 0.5755, 0.7957], ["O", 0.1512, 0.6227, 0.6842], ["O", 0.6527, 0.3291, 0.6265], ["B", 0.4091, 0.6771, 0.8144], ["B", 0.2871, 0.9089, 0.7503], ["O", 0.1715, 0.3414, 0.9652], ["N", 0.7583, 0.0138, 0.9213], ["O", 0.1737, 0.2869, 0.911], ["B", 0.0038, 0.6945, 0.811], ["In", 0.0081, 0.6592, 0.6509], ["O", 0.407, 0.7866, 0.8277], ["In", 0.848, 0.8163, 0.8685], ["In", 0.9749, 0.4676, 0.7106], ["O", 0.8128, 0.4787, 0.9235], ["In", 0.9783, 0.0994, 0.9075], ["N", 0.7715, 0.7366, 0.9122], ["B", 0.4802, 0.9697, 0.6504], ["B", 0.567, 0.6273, 0.8455], ["O", 0.8364, 0.6705, 0.6264], ["In", 0.644, 0.7842, 0.7321], ["In", 0.3388, 0.3184, 0.9408], ["O", 0.2668, 0.8838, 0.8923], ["O", 0.804, 0.7356, 0.7167], ["In", 0.8905, 0.2142, 0.8554], ["O", 0.1015, 0.6604, 0.8217], ["O", 0.2715, 0.9685, 0.7741], ["O", 0.3414, 0.1659, 0.6234], ["O", 0.6961, 0.3593, 0.9664], ["N", 0.8121, 0.131, 0.6286], ["O", 0.8775, 0.5888, 0.8001], ["O", 0.6837, 0.8545, 0.6271], ["In", 0.8661, 0.1113, 0.7101], ["O", 0.628, 0.0446, 0.8808], ["O", 0.6764, 0.9941, 0.7352], ["In", 0.8007, 0.624, 0.7625], ["O", 0.8396, 0.4965, 0.6776], ["O", 0.5291, 0.6473, 0.8169], ["O", 0.2188, 0.5872, 0.9084], ["O", 0.1027, 0.9625, 0.9101], ["O", 0.0471, 0.8068, 0.8689], ["O", 0.1711, 0.8103, 0.7326], ["In", 0.2811, 0.4709, 0.8806], ["In", 0.421, 0.1483, 0.7971], ["N", 0.9659, 0.4844, 0.9633], ["O", 0.8159, 0.9768, 0.6698], ["In", 0.3294, 0.8013, 0.7019], ["O", 0.0152, 0.834, 0.6755], ["O", 0.3018, 0.3767, 0.7463], ["N", 0.3527, 0.1592, 0.9636], ["O", 0.0332, 0.8365, 0.8125], ["O", 0.5923, 0.1171, 0.7691], ["O", 0.587, 0.3685, 0.7952], ["In", 0.6856, 0.48, 0.707], ["B", 0.8292, 0.4837, 0.9542], ["O", 0.1625, 0.827, 0.6236], ["In", 0.7902, 0.3057, 0.7771], ["In", 0.0882, 0.4515, 0.8119], ["In", 0.4322, 0.4632, 0.7839], ["O", 0.3506, 0.6759, 0.9636], ["O", 0.983, 0.9909, 0.9637], ["In", 0.0148, 0.1656, 0.6501], ["In", 0.565, 0.6865, 0.9327], ["B", 0.7196, 0.9854, 0.6453], ["O", 0.5977, 0.6035, 0.6789], ["B", 0.445, 0.1165, 0.9497], ["N", 0.0463, 0.1019, 0.7265], ["N", 0.9462, 0.0429, 0.8625], ["O", 0.1714, 0.3333, 0.6242], ["O", 0.458, 0.4749, 0.9096], ["O", 0.4994, 0.5042, 0.6244]]}, "definitions": "The barrier for holes is the channel's valence edge less the insulator's, and that for electrons is the insulator's conduction edge less the channel's. By our own rule, the glass's valence edge passes over one filled level for every 20 anions, which in oxides usually puts it 0.2 to 0.7 eV under the highest, and with nitrogen can put it further. Its conduction edge passes over up to as many empty levels that are spread over fewer than ten atoms.", "notes_on_the_results": {"known_limit": "Against 12 measured cases on GaN and SiC, ten of this method's conduction edges were within about 0.8 eV, as often high as low. MgO's was about 3 eV too low, and that of an oxide of Al and Ti 1.5 eV too high. So a change in the barrier for electrons between insulators was no better than predicting none. "}, "run_times": ["r²SCAN and HSE06 on the channel's crystal (8 atoms): 8 s on 16 vCPUs (Intel Xeon).", "melt, quench and vibrations of the glass with PET-MAD, 6 runs (125 atoms): 2,377 to 2,648 s each on 4 vCPUs (AMD EPYC).", "r²SCAN relaxation of the glass in the DFT code, 6 runs (125 atoms): 367 to 990 s each on 16 vCPUs (AMD EPYC, Intel Xeon).", "levels of the glass in the DFT code, once with HSE06 and twice with dielectric-dependent PBE0, 5 runs (125 atoms): 336 to 1,055 s each on 16 vCPUs (AMD EPYC, Intel Xeon).", "melt and quench of the insulator on the channel with PET-MAD, 10 runs (297 atoms): 1,058 to 1,711 s each on 16 vCPUs (AMD EPYC, Intel Xeon).", "r²SCAN relaxation of the stack in the DFT code, 10 runs (393 atoms): 274 to 633 s each on 16 vCPUs (AMD EPYC, Intel Xeon)."]}